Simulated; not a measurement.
{"formula": "TlReOCl4", "space_group": "C2/m", "property": "effective masses", "method": {"name": "r²SCAN+rVV10 without spin–orbit coupling or phonons, as the bare bands' conductivity masses, averaged over each edge's carriers at 300 K", "program": "The DFT code and BoltzTraP2 26.3.1", "known_error": "We have no test on magnets, whose masses depend strongly on the functional."}, "notes": ["The layers lie in the bc plane.", "A carrier's mass is the harmonic mean over directions.", "The distance to the next band is the least at one k-point, among the states within 0.1 eV of the edge.", "The masses are averaged over magnetic domains.", "Spin–orbit coupling on its heavy atoms can change the masses markedly.", "The moments are held in their order, which a real crystal may have lost at 300 K. Another order, even of nearly the same energy, can halve or double a heavy mass.", "The magnetic cell is 4 times as large as the crystal's primitive cell. That folds the bands, so the next band can be the same one, brought from another wavevector.", "The remaining notes are on the crystal's structure and ground state.", "Without a U, the gap in r²SCAN+rVV10 of a compound with moments on an open d shell can be several times too narrow.", "The magnetic orders were compared without spin–orbit coupling, which is strong on Re, and can change which is lowest.", "r²SCAN+rVV10 can choose the wrong magnetic order, or give one to a crystal that really has none."], "caution": "Some of these results are doubtful; see the notes after them.", "structure": {"cell": {"a": 12.054, "b": 3.729, "c": 7.466, "beta": 109.32}, "sites": [["Tl", "2a", 0, 0, 0], ["Re", "2d", 0, 0.5, 0.5], ["O", "2c", 0, 0, 0.5], ["Cl", "4i", 0.3504, 0, 0.2009], ["Cl", "4i", 0.3598, 0, 0.6552]], "relaxed_in": "r²SCAN+rVV10", "starting_structure": "a calculated one, made by putting other elements into a structure from the Materials Project or the Crystallography Open Database and relaxing it with the learned potential PET-OMat"}, "values": {"electron_mass_mₑ": 0.8, "electron_masses_by_direction_mₑ": {"along b": 0.27, "at 8° from c": 15, "at 8° from the normal to the bc plane": 47}, "electron_mass_within_layers_mₑ": 0.54, "electron_density_of_states_mass_mₑ": 4.1, "effective_density_of_conduction_states_at_300_K_per_cm3": 2.1e+20, "distance_to_the_next_conduction_band_of_its_spin_eV": 0.01, "hole_mass_mₑ": 2.0, "hole_masses_by_direction_mₑ": {"at 11° from c": 1.6, "along b": 2.2, "at 11° from the normal to the bc plane": 2.2}, "hole_mass_within_layers_mₑ": 1.9, "hole_density_of_states_mass_mₑ": 2.2, "effective_density_of_valence_states_at_300_K_per_cm3": 8e+19, "distance_to_the_next_valence_band_of_its_spin_eV": 0.04}, "ground_state": {"method": "r²SCAN+rVV10", "program": "dft", "energy_above_hull_meV_per_atom": 13, "magnetic_order": "antiferromagnetic"}, "notes_on_the_results": {"notes": ["The gap of these bands, 0.44 eV, is well under HSE06's, 1.03, so a light band's mass is probably too light.", "The remaining notes are on the crystal's structure and ground state.", "In its magnetic order, a distortion shifts atoms by up to 0.01 Å, which is averaged out in the structure that is given."]}, "run_times": {"this_property": ["r²SCAN+rVV10 single point with band energies, 5 runs (28 atoms, 75 k-points, spin-polarised): from 93 s (bands at 53 k-points) to 4.5 min (bands at 320 k-points) on 16 vCPUs (Intel Xeon), summing to 15 min.", "BoltzTraP2, band interpolation and Boltzmann transport (28 atoms, 14 bands, 570 irreducible k-points): 5 s on 4 vCPUs (AMD EPYC).", "Together these used 3.9 vCPU-hours."]}}